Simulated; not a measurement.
{"formula": "K6AtCl5", "space_group": "C2/m", "property": "refractive index and optical absorption", "method": {"name": "r²SCAN with spin–orbit coupling, by independent particles, with the shift that would give HSE06's gap without the coupling, and without excitons, local fields or phonons", "program": "dft", "known_error": "In our tests it missed 15 measured gaps of compounds of Tl, Pb or Bi by 0.4 eV on average, mostly too low, and eight refractive indices were 4% too high."}, "notes": ["Each transition is smeared by 0.1 eV, which limits how well an onset is placed.", "The onsets rest on HSE06's gap, which is too narrow in such halides, and leave out excitons, which lower a real edge and so take back part of that error. In our tests on five, that gap lay from 1.5 eV under the measured edge of absorption to 0.3 above it.", "The remaining notes are on the crystal's structure and ground state.", "Nearly all the compounds of At from which the hull is built are copies of like elements' compounds, so a missing competing phase is likelier than usual.", "Spin–orbit coupling, left out unless a result names it, is strong in At. In our r²SCAN tests it raised four astatides' formation energies by 0.2 eV per At atom, lowered KAtF₄'s by as much, and narrowed the astatides' gaps by up to 0.9 eV.", "The gap in r²SCAN+rVV10 is typically 20 to 30% too narrow, by our tests.", "With spin–orbit coupling a gap in r²SCAN+rVV10 is usually too narrow, so it needn't be nearer the real one than the gap without."], "structure": {"cell": {"a": 7.865, "b": 13.596, "c": 7.845, "beta": 109.67}, "sites": [["K", "4i", 0.2683, 0, 0.7374], ["K", "8j", 0.2336, 0.321, 0.74], ["At", "2a", 0, 0, 0], ["Cl", "2d", 0, 0.5, 0.5], ["Cl", "4g", 0, 0.333, 0], ["Cl", "4h", 0, 0.1613, 0.5]], "relaxed_in": "r²SCAN+rVV10", "starting_structure": "a guess, made by putting other elements into another crystal's structure, with its cell estimated from like compounds, by learned potentials and a fit to DFT's volumes"}, "values": {"refractive_index_at_long_wavelengths": 1.61, "electronic_permittivity": 2.59, "refractive_index_at_589_nm": 1.64, "birefringence_at_long_wavelengths": 0.002, "birefringence_at_589_nm": 0.002, "abbe_number": 34, "onset_of_direct_absorption_at_1_per_μm_eV": 4.56, "onset_above_band_gap_eV": 0.08, "onset_of_direct_absorption_at_10_per_μm_eV": 5.94, "direct_absorption_at_589_nm_per_μm": 0, "efficiency_of_an_ideal_solar_cell_0.5_μm_thick_by_direct_absorption_percent": 0.0}, "ground_state": {"method": "r²SCAN+rVV10", "program": "dft", "energy_above_hull_meV_per_atom": 26, "magnetic_order": "none"}, "notes_on_the_results": {"notes": ["Every transition is moved up by 0.46 eV, which without the coupling would make the least direct gap 5.14 eV, as in HSE06. The coupling narrows r²SCAN's least direct gap by 0.66 eV, to 4.03 eV, which the shift makes 4.49 eV. It narrows r²SCAN's band gap by 0.66 eV, and the same change turns the 5.14 eV in HSE06 into 4.49 eV.", "The polarisations' onsets lie close together: their spread, from where one reaches 1 per μm to where all do, is 0.05 eV.", "Up to 11 eV, the mean ε₂, smoothed by 0.1 eV, has peaks of 2.3 at 6.8 eV and 4.3 at 8.7 eV.", "Without the coupling, by the same functional and shift, absorption would reach 1 per μm at 5.22 eV, which is 0.08 eV above its band gap of 5.14 eV; the spread between polarisations would be 0.09 eV; the index at 589 nm would be 1.63; the Abbe number would be 37.6; a film's efficiency would be 0.0%."]}, "run_times": {"this_property": ["r²SCAN single point, 2 runs (12 atoms): 11 s (3×3×3 k-mesh) and 32 s (96 k-points) on 4 vCPUs (Intel Xeon).", "r²SCAN single point with band energies (12 atoms, 3×3×3 k-mesh, bands at 80 k-points): 14 s on 16 vCPUs (Intel Xeon).", "r²SCAN single point with band energies (12 atoms, 3×3×3 k-mesh, bands at 5 k-points): 15 s on 4 vCPUs (Intel Xeon).", "HSE06 single point with band energies (12 atoms, 18 k-points, bands at 4 k-points): 27 s on 16 vCPUs (Intel Xeon).", "r²SCAN+SOC single point with band energies (12 atoms, 3×3×3 k-mesh, with a search for the band edges over many further k-points): 3.9 min on 16 vCPUs (Intel Xeon).", "r²SCAN+SOC single point with independent-particle optics (12 atoms, 100 k-points, 800-point k-mesh for the optics, 138 empty bands): 2.3 h on 16 vCPUs (Intel Xeon).", "r²SCAN single point with independent-particle optics (12 atoms, 100 k-points, 800-point k-mesh for the optics, 69 empty bands): 3.0 min on 16 vCPUs (Intel Xeon).", "r²SCAN single point with independent-particle optics (12 atoms, 36 k-points, 69 empty bands, k·p interpolation between the k-points): 3.3 min on 4 vCPUs (AMD EPYC).", "Together these used 39 vCPU-hours."]}}